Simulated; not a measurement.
{"formula": "CrTi3Te8", "space_group": "R-3m", "property": "relaxed structure and formation energy", "method": {"name": "r²SCAN+rVV10", "program": "dft", "known_error": "On layered crystals in our tests, it missed measured formation enthalpies by 0.08 eV per atom and volumes by 1.9% on average. Its competing phases and elements may have used any of our builds. Put on one zero, their energies agreed within 0.13 meV per atom in nine of ten, but about one magnetic run in fifty ended in another state."}, "notes": ["A learned potential took the relaxation's first steps, and DFT finished it. No distortion of lower symmetry was looked for, except any that an order of spins or orbitals brings, so the crystal may be unstable against one.", "The values with spin–orbit coupling rest on a further run, with no atom moved and the spins started along c. All the others leave it out.", "The hull is built from a list of measured and predicted phases of these elements, in the same method. Most of those were relaxed by a learned potential and then loosely by DFT, which in a few left the potential's cell as it was.", "In our tests the cohesive energies of 22 transition metals missed by 0.4 eV per atom on average, and a compound carries its elements' errors in proportion.", "The states at the Fermi level are averaged over about 0.1 eV.", "A label such as Te1 counts that element's sites, in the structure's order.", "The formation energy is relative to antiferromagnetic bcc Cr, ω-Ti (lower in r²SCAN+rVV10 than its usual form) and trigonal Te.", "Our list of phases has no other structure of this formula, so none was compared.", "r²SCAN+rVV10 can give a metal moments that are too large, or that the real one lacks, and can choose the wrong order."], "values": {"formation_energy_eV_per_atom": -0.705, "energy_above_hull_meV_per_atom": 14, "cohesive_energy_eV_per_atom": 3.92, "band_gap_eV": 0.0, "states_at_fermi_level_per_eV_per_atom": 0.29, "unenhanced_sommerfeld_coefficient_mJ_per_K2_per_mol_of_atoms": 0.68, "density_g_per_cm3": 6.03, "volume_Å3_per_atom": 27.93, "magnetic_order": "antiferromagnetic", "kind_of_order_is_decided_in_this_method": true, "net_moment_μB_per_formula_unit": 0.0, "formation_energy_with_spin_orbit_eV_per_atom": -0.703, "band_gap_with_spin_orbit_eV": 0.0, "states_at_fermi_level_with_spin_orbit_per_eV_per_atom": 0.27, "dimensions_of_bonding": 2, "is_polar": false, "nearest_neighbours_Å": {"Cr–Te": 2.73, "Ti–Te": 2.76}, "neighbours": {"Cr": "6 Te at 2.73 Å [CrTe₆ octahedron, angles 86 to 94°]", "Ti": "6 Te at 2.76 Å [TiTe₆ octahedron, angles 86 to 94°]", "Te1": "3 Ti at 2.76 Å", "Te2": "1 Cr at 2.73 Å and 2 Ti at 2.76 Å"}, "shortest_distances_of_other_pairs_Å": {"Cr–Ti": 3.75, "Ti–Ti": 3.75}, "lowest_mixture_of_other_formulas": [{"formula": "TiTe2", "space_group": "P-3m1", "share_of_atoms": 0.75, "formation_energy_eV_per_atom": -0.83, "structure_is_from": "the Materials Project"}, {"formula": "Cr5Te8", "space_group": "C2/m", "share_of_atoms": 0.217, "formation_energy_eV_per_atom": -0.442, "structure_is_from": "the Materials Project"}, {"formula": "Te", "share_of_atoms": 0.033}], "energy_above_that_mixture_meV_per_atom": 14}, "structure": {"cell": {"a": 7.509, "c": 20.596}, "sites": [["Cr", "3a", 0, 0, 0], ["Ti", "9e", 0.5, 0, 0], ["Te", "6c", 0, 0, 0.2501], ["Te", "18h", 0.1649, 0.8351, 0.0824]], "relaxed_in": "r²SCAN+rVV10", "before_relaxation": {"source": "a guess, made by putting other elements into a known structure and scaling its cell", "space_group": "C2/m", "cell": {"a": 12.858, "b": 7.412, "c": 8.568, "beta": 120.61}, "sites": [["Cr", "2a", 0, 0, 0], ["Ti", "2b", 0, 0.5, 0], ["Ti", "4e", 0.25, 0.25, 0], ["Te", "4i", 0.2402, 0, 0.2233], ["Te", "4i", 0.2563, 0, 0.7729], ["Te", "8j", 0.0065, 0.2468, 0.7767]]}}, "notes_on_the_results": {"notes": ["The crystal's relaxation began in space group C2/m with 12 atoms in the primitive cell, and ended within 0.03 Å of the higher symmetry of space group R-3m.", "Through its 6 Te, Cr shares edges with 6 Ti. Through its 6 Te, Ti shares edges with 2 Cr and 4 Ti.", "The strongest bonds, judged by their lengths, form layers, and the shortest contact between those is Te–Te at 4.07 Å.", "The relaxed crystal is itself among the listed phases, one from Alexandria."]}, "run_times": {"relaxation_and_ground_state": ["The learned potential PET-OMat, first guess at the structure, which DFT may not use (12 atoms): 14 s on 4 vCPUs (Intel Xeon).", "r²SCAN+rVV10 single point (12 atoms, 3×3×3 k-mesh, spin-polarised): 21 s on 4 vCPUs (AMD EPYC).", "r²SCAN+rVV10 single point, 15 runs (light settings): from 8 s (12 atoms, 144 k-points, spin-polarised) to 60 s (24 atoms, 72 k-points, spin-polarised) on 16 vCPUs, summing to 5.7 min.", "r²SCAN+rVV10 relaxation, 6 runs (spin-polarised): from 48 s (24 atoms, 60 k-points, 6 steps) to 4.4 min (24 atoms, 144 k-points, 5 steps) on 16 vCPUs, summing to 10 min.", "r²SCAN+rVV10 single point with band energies (24 atoms, 144 k-points, bands at 124 k-points, spin-polarised): 3.4 min on 16 vCPUs (Intel Xeon).", "r²SCAN+rVV10 single point with density of states (24 atoms, 36 k-points, 288-point k-mesh for the density of states, spin-polarised): 1.9 min on 16 vCPUs (Intel Xeon).", "r²SCAN+rVV10+SOC single point with density of states (24 atoms, 36 k-points, 288-point k-mesh for the density of states): 2.3 min on 16 vCPUs (AMD EPYC).", "Together these used 6.2 vCPU-hours."]}}